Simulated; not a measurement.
{"formula": "NH4ZrSnF7", "space_group": "Pmna", "property": "relaxed structure and formation energy", "method": {"name": "r²SCAN", "program": "dft", "known_error": "On oxides and halides in our tests, it missed measured formation enthalpies by 0.07 eV per atom and volumes by 1% on average. Its competing phases and elements may have used any of our builds. Put on one zero, their energies agreed within 0.13 meV per atom in nine of ten, but about one magnetic run in fifty ended in another state."}, "notes": ["The values with spin–orbit coupling rest on a further run, with no atom moved. All the others leave it out.", "The hull is built from a list of measured and predicted phases of these elements, in the same method. Most of those were relaxed by a learned potential and then loosely by DFT, which in a few left the potential's cell as it was.", "In our tests the cohesive energies of 22 transition metals missed by 0.4 eV per atom on average, and a compound carries its elements' errors in proportion.", "The formation energy leaves out zero-point energy, which matters with so much hydrogen, and in our tests those of compounds rich in N–H bonds lay 0.06 to 0.19 eV per atom below their measured enthalpies.", "A label such as H1 counts that element's sites, in the structure's order.", "Our list of phases has no other structure of this formula, so none was compared.", "The gap of a halide in r²SCAN is typically 25 to 35% too narrow, by our tests."], "values": {"formation_energy_eV_per_atom": -2.399, "energy_above_hull_meV_per_atom": 0, "cohesive_energy_eV_per_atom": 4.49, "band_gap_eV": 4.33, "gap_is_direct": false, "least_direct_gap_eV": 4.48, "density_g_per_cm3": 3.78, "volume_Å3_per_atom": 11.34, "magnetic_order": "none", "formation_energy_with_spin_orbit_eV_per_atom": -2.396, "band_gap_with_spin_orbit_eV": 4.33, "least_direct_gap_with_spin_orbit_eV": 4.48, "dimensions_of_bonding": 3, "is_polar": false, "nearest_neighbours_Å": {"N–H": 1.02, "H–F": 1.75, "Zr–F": 2.04, "Sn–F": 2.12}, "neighbours": {"N": "4 H (2 at 1.02 and 2 at 1.03 Å)", "H1": "1 N at 1.03 Å, facing 1 F at 1.75 Å (N–H···F 174°)", "H2": "1 N at 1.02 Å, facing 1 F at 2.07 Å (N–H···F 144°)", "Zr": "8 F at 2.04 to 2.27 Å [ZrF₈ triangular dodecahedron]", "Sn": "5 F at 2.12 to 2.32 Å", "F1 and F3": "2 Zr at 2.07 to 2.27 Å (114° apart)", "F2": "2 H at 1.75 Å (bonded to other atoms) and 1 Zr at 2.04 Å", "F4": "2 Sn at 2.12 and 2.32 Å (112° apart)", "F5 and F6": "1 Zr at 2.06 to 2.12 Å and 1 Sn at 2.24 to 2.30 Å (Zr–F–Sn 136 to 149°)"}, "shortest_distances_of_other_pairs_Å": {"Zr–Zr": 3.65, "Sn–Sn": 3.69}, "lowest_mixture_of_other_formulas": [{"formula": "(NH4)2ZrF6", "space_group": "P-3m1", "share_of_atoms": 0.607, "formation_energy_eV_per_atom": -1.869, "structure_is_from": "OQMD"}, {"formula": "ZrSnF6", "space_group": "P2/c", "share_of_atoms": 0.286, "formation_energy_eV_per_atom": -3.434}, {"formula": "SnF2", "space_group": "Pbcn", "share_of_atoms": 0.107, "formation_energy_eV_per_atom": -2.406, "structure_is_from": "our own calculations"}], "energy_above_that_mixture_meV_per_atom": -25}, "measured": ["Measured at an unlisted temperature: a = 8.431 Å, b = 6.119 Å and c = 12.667 Å (Zhurnal Neorganicheskoi Khimii 49, 1322, 2004; COD 1539364). The relaxed volume is 2.8% smaller. In the measured cell, the relaxed fractional coordinates put every atom but H within 0.05 Å of its measured place, and every H within 0.36 Å. A measured place of H is often rough, above all where it was found with X-rays, which hardly see H and put it too near the atom that it is bonded to.", "Measured: volume 11.67 Å³/atom (diffraction)."], "structure": {"cell": {"a": 8.429, "b": 6.072, "c": 12.407}, "sites": [["N", "4g", 0.25, 0.2741, 0.25], ["H", "8i", 0.1566, 0.179, 0.2239], ["H", "8i", 0.213, 0.3729, 0.3115], ["Zr", "4h", 0, 0.251, 0.9173], ["Sn", "4h", 0, 0.2597, 0.5911], ["F", "4e", 0.1414, 0, 0], ["F", "4h", 0, -0.0021, 0.8092], ["F", "4h", 0, 0.3757, 0.073], ["F", "4h", 0, 0.3917, 0.4152], ["F", "4h", 0, 0.389, 0.76], ["F", "8i", 0.2338, 0.3428, 0.8963]], "relaxed_in": "r²SCAN", "before_relaxation": {"source": "a measured one from the Crystallography Open Database", "space_group": "Pmna", "cell": {"a": 8.431, "b": 6.119, "c": 12.667}, "sites": [["N", "4g", 0.25, 0.2735, 0.25], ["H", "8i", 0.177, 0.16, 0.228], ["H", "8i", 0.2, 0.323, 0.301], ["Zr", "4h", 0, 0.2493, 0.9177], ["Sn", "4h", 0, 0.2636, 0.5944], ["F", "4e", 0.1407, 0, 0], ["F", "4h", 0, 0.0057, 0.8087], ["F", "4h", 0, 0.3769, 0.0721], ["F", "4h", 0, 0.3924, 0.4153], ["F", "4h", 0, 0.3931, 0.7603], ["F", "8i", 0.232, 0.3381, 0.8939]]}}, "notes_on_the_results": {"notes": ["DFT reaches this structure both by itself and after a learned potential has taken the relaxation's first steps. No distortion of lower symmetry was looked for, except any that an order of spins or orbitals brings, so the crystal may be unstable against one.", "Through its 8 F, Zr shares edges with 2 Zr, and corners with 3 Sn. Through its 5 F, Sn shares an edge with 1 Sn, and corners with 3 Zr. That count leaves out N.", "The formation energy is relative to N₂ molecules, H₂ molecules, ω-Zr (lower in r²SCAN than its usual form), grey Sn and F₂ molecules.", "The SnF₂ in the mixture lies 4 meV per atom below a measured form, which is in space group C2/c (COD 1523455).", "The relaxed crystal is itself among the listed phases, one from the Materials Project, and the Materials Project or the COD lists a sample in its space group.", "No moments survive from a start with parallel spins.", "The band gap is indirect, from Γ to a point near k = (0.28, 0.5, 0). The least direct gap lies at a point near k = (0.01, 0.11, 0.02). Here k is in the reciprocal axes of the conventional cell."]}, "run_times": {"relaxation_and_ground_state": ["The learned potential PET-MAD, first guess at the structure, which DFT may not use (56 atoms): 16 s on 4 vCPUs (AMD EPYC).", "r²SCAN single point, 2 runs (56 atoms, 18 k-points, spin-polarised): 15 to 16 s each on 16 vCPUs (AMD EPYC).", "r²SCAN single point (56 atoms, 12 k-points): 18 s on 4 vCPUs (AMD EPYC).", "r²SCAN relaxation, 4 runs (56 atoms): from 14 s (12 k-points, 5 steps) to 23 s (18 k-points, 7 steps) on 16 vCPUs (AMD EPYC), summing to 78 s.", "r²SCAN single point with band energies, 3 runs (56 atoms, 18 k-points): from 17 s (bands at 17 k-points) to 21 s (bands at 29 k-points) on 16 vCPUs (AMD EPYC), summing to 59 s.", "r²SCAN+SOC single point with band energies (56 atoms, 12 k-points, bands at 13 k-points): 35 s on 16 vCPUs (AMD EPYC).", "Together these used 56 vCPU-minutes."]}}